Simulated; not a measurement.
{"formula": "CuAg2", "space_group": "I4/mmm", "property": "electric field gradients and quadrupole couplings", "method": {"name": "r²SCAN", "program": "dft", "known_error": "In our tests on 74 crystals, 83 quadrupole couplings of various elements lay typically 10% from the measured ones, and within 25% four times in five, though small ones can be far off."}, "notes": ["The gradients are for atoms at rest. Vzz is the tensor's principal value of largest size. A coupling is the size of eQVzz/h, for the isotope's tabulated quadrupole moment Q (Stone, IAEA, INDC(NDS)-0833, 2021). A site's number counts its element's sites in the structure's order."], "caution": "Some of these results are doubtful; see the notes after them.", "structure": {"cell": {"a": 2.887, "c": 33.161}, "sites": [["Cu", "2a", 0, 0, 0], ["Cu", "4e", 0, 0, 0.4586], ["Ag", "4e", 0, 0, 0.0941], ["Ag", "4e", 0, 0, 0.2189], ["Ag", "4e", 0, 0, 0.3434]], "relaxed_in": "r²SCAN", "starting_structure": "a calculated one from the Open Quantum Materials Database"}, "values": {"sites": {"Cu1": {"Vzz_1e21_V_per_m2": 0.68, "asymmetry": 0.0, "Vzz_axis": "along c", "isotope": "63Cu", "quadrupole_coupling_size_MHz": 3.6, "highest_NQR_line_MHz": 1.8}, "Cu2": {"Vzz_1e21_V_per_m2": -0.37, "asymmetry": 0.0, "Vzz_axis": "along c (towards a neighbouring Cu)", "isotope": "63Cu", "quadrupole_coupling_size_MHz": 1.97, "highest_NQR_line_MHz": 0.984}, "Ag1": {"Vzz_1e21_V_per_m2": -0.28, "asymmetry": 0.0}, "Ag2": {"Vzz_1e21_V_per_m2": null}, "Ag3": {"Vzz_1e21_V_per_m2": null}}}, "ground_state": {"method": "r²SCAN", "program": "dft", "energy_above_hull_meV_per_atom": 40, "magnetic_order": "none"}, "notes_on_the_results": {"notes": ["In 10²¹ V/m², Vzz comes out as −0.05 (asymmetry 0.00) at Ag2 and −0.11 (asymmetry 0.00) at Ag3. That isn't given as a value, since it changes much with the k-points.", "At Cu1, a coarser mesh of k-points changes the gradient by 13%.", "At Cu2, a coarser mesh of k-points changes the gradient by 10%.", "By Löwdin's projections, Cu1's d orbitals hold 9.81 electrons, and dxy + dx²−y² − (dxz + dyz)/2 − dz² is −0.01, with z along the axis of Vzz; Cu2's d orbitals hold 9.83 electrons, and dxy + dx²−y² − (dxz + dyz)/2 − dz² is 0.00, with z along the axis of Vzz. These counts move charge from anions to cations, so they compare only between sites with like neighbours, and to about 0.03 electron. A positive imbalance makes Vzz more positive, but uneven p orbitals, which aren't counted, often outweigh it.", "At Ag1, a coarser mesh of k-points may change the gradient by up to a quarter, or by 0.04 × 10²¹ V/m² where it is small."]}, "run_times": {"this_property": ["r²SCAN single point with electric field gradients (9 atoms, 3,136 k-points): 31 s on 16 vCPUs (AMD EPYC).", "r²SCAN single point with electric field gradients (9 atoms, 1,352 k-points): 43 s on 4 vCPUs (AMD EPYC).", "r²SCAN single point (9 atoms, 576 k-points): 24 s on 4 vCPUs (AMD EPYC).", "Together these used 13 vCPU-minutes."]}}